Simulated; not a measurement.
{"formula": "In2AlCrS6", "space_group": "C2/c", "property": "infrared spectrum", "method": {"name": "r²SCAN, from the harmonic vibrations at Γ and the Born charges, with those charges from Berry phases, and with the electronic permittivity in PBEsol+U (U = 2.8 eV on Cr)", "program": "dft", "known_error": "In our tests of r²SCAN on 200 measured infrared and Raman lines of 41 crystals, half of the frequencies were within 1.6% and nine in ten within 7%, soft ones worst, but no intensity was compared with a measurement; none of those tests was on a magnet."}, "notes": ["By symmetry, the optical modes are 14Ag + 16Bg, seen in Raman spectra alone; and 13Au + 14Bu, seen in infrared spectra alone.", "Only a few kinds of bond are examined in naming a mode's motion, so it may also stretch others.", "The lines are at their harmonic, transverse frequencies. Stability away from Γ wasn't calculated. Intensities are areas, averaged over directions and for a mole of the formula as it's written. A relative one has the largest as 100, and is null where symmetry forbids the line. Brackets give the direction of the field that is absorbed. Only the main shares of the kinetic energy are given.", "The remaining notes are on the crystal's structure and ground state.", "r²SCAN can choose the wrong magnetic order, or give one to a crystal that really has none."], "caution": "Some of these results are doubtful; see the notes after them.", "values": {"infrared_active_lines": 27, "strongest_line_cm-1": 325, "its_intensity_km_per_mol": 1279, "total_intensity_km_per_mol": 4515, "highest_polar_longitudinal_frequency_cm-1": 410, "lines": [{"frequency_cm-1": 53, "symmetry": "Bu (⊥ b)", "relative_intensity": 10, "raman_active": false, "kinetic_energy": "S 75%, In 25%"}, {"frequency_cm-1": 58, "symmetry": "Bg", "relative_intensity": null, "raman_active": true, "kinetic_energy": "In 73%, S 23%"}, {"frequency_cm-1": 64, "symmetry": "Ag", "relative_intensity": null, "raman_active": true, "kinetic_energy": "In 78%, S 22%"}, {"frequency_cm-1": 72, "symmetry": "Au (∥ b)", "relative_intensity": 2, "raman_active": false, "kinetic_energy": "S 86%"}, {"frequency_cm-1": 78, "symmetry": "Bu (⊥ b)", "relative_intensity": 2, "raman_active": false, "kinetic_energy": "In 54%, S 34%"}, {"frequency_cm-1": 85, "symmetry": "Ag", "relative_intensity": null, "raman_active": true, "kinetic_energy": "In 82%"}, {"frequency_cm-1": 88, "symmetry": "Bg", "relative_intensity": null, "raman_active": true, "kinetic_energy": "In 72%, S 25%"}, {"frequency_cm-1": 89, "symmetry": "Au (∥ b)", "relative_intensity": 0, "raman_active": false, "kinetic_energy": "In 85%"}, {"frequency_cm-1": 92, "symmetry": "Ag", "relative_intensity": null, "raman_active": true, "kinetic_energy": "S 52%, In 45%"}, {"frequency_cm-1": 96, "symmetry": "Bg", "relative_intensity": null, "raman_active": true, "kinetic_energy": "In 46%, S 43%"}, {"frequency_cm-1": 105, "symmetry": "Bg", "relative_intensity": null, "raman_active": true, "kinetic_energy": "S 75%, In 18%"}, {"frequency_cm-1": 113, "symmetry": "Bu (⊥ b)", "relative_intensity": 3, "raman_active": false, "kinetic_energy": "In 45%, S 28%, Cr 24%"}, {"frequency_cm-1": 117, "symmetry": "Ag", "relative_intensity": null, "raman_active": true, "kinetic_energy": "S 56%, In 37%"}, {"frequency_cm-1": 121, "symmetry": "Au (∥ b)", "relative_intensity": 0, "raman_active": false, "kinetic_energy": "In 68%, S 25%"}, {"frequency_cm-1": 131, "symmetry": "Bg", "relative_intensity": null, "raman_active": true, "kinetic_energy": "S 59%, In 23%"}, {"frequency_cm-1": 132, "symmetry": "Bu (⊥ b)", "relative_intensity": 6, "raman_active": false, "kinetic_energy": "S 65%, In 17%"}, {"frequency_cm-1": 158, "symmetry": "Au (∥ b)", "relative_intensity": 2, "raman_active": false, "kinetic_energy": "S 42%, In 36%, Cr 21%"}, {"frequency_cm-1": 166, "symmetry": "Bg", "relative_intensity": null, "raman_active": true, "kinetic_energy": "S 40%, Cr 30%, Al 17%"}, {"frequency_cm-1": 182, "symmetry": "Bg", "relative_intensity": null, "raman_active": true, "kinetic_energy": "Cr 47%, S 36%"}, {"frequency_cm-1": 183, "symmetry": "Bu (⊥ b)", "relative_intensity": 5, "raman_active": false, "kinetic_energy": "S 37%, Cr 32%, Al 19%"}, {"frequency_cm-1": 187, "symmetry": "Ag", "relative_intensity": null, "raman_active": true, "kinetic_energy": "S 65%, Cr 21%"}, {"frequency_cm-1": 190, "symmetry": "Au (∥ b)", "relative_intensity": 0, "raman_active": false, "kinetic_energy": "S 75%, In 16%"}, {"frequency_cm-1": 206, "symmetry": "Ag", "relative_intensity": null, "raman_active": true, "kinetic_energy": "S 65%, Cr 25%"}, {"frequency_cm-1": 222, "symmetry": "Ag", "relative_intensity": null, "raman_active": true, "kinetic_energy": "S 54%, Al 24%"}, {"frequency_cm-1": 229, "symmetry": "Bu (⊥ b)", "relative_intensity": 0, "raman_active": false, "kinetic_energy": "S 70%, Al 20%"}, {"frequency_cm-1": 233, "symmetry": "Bg", "relative_intensity": null, "raman_active": true, "kinetic_energy": "S 79%"}, {"frequency_cm-1": 242, "symmetry": "Au (∥ b)", "relative_intensity": 1, "raman_active": false, "kinetic_energy": "S 74%, Al 16%"}, {"frequency_cm-1": 242, "symmetry": "Bu (⊥ b)", "relative_intensity": 6, "raman_active": false, "kinetic_energy": "S 64%, Al 17%, In 16%"}, {"frequency_cm-1": 245, "symmetry": "Ag", "relative_intensity": null, "raman_active": true, "kinetic_energy": "S 97%"}, {"frequency_cm-1": 260, "symmetry": "Bg", "relative_intensity": null, "raman_active": true, "kinetic_energy": "S 52%, Cr 21%, Al 21%", "motion": "stretches Cr–S"}, {"frequency_cm-1": 261, "symmetry": "Bu (⊥ b)", "relative_intensity": 0, "raman_active": false, "kinetic_energy": "S 63%, Al 23%", "motion": "stretches Al–S"}, {"frequency_cm-1": 264, "symmetry": "Au (∥ b)", "relative_intensity": 0, "raman_active": false, "kinetic_energy": "S 66%, Al 16%"}, {"frequency_cm-1": 269, "symmetry": "Bg", "relative_intensity": null, "raman_active": true, "kinetic_energy": "S 52%, Cr 21%, Al 17%", "motion": "stretches Cr–S and Al–S"}, {"frequency_cm-1": 276, "symmetry": "Ag", "relative_intensity": null, "raman_active": true, "kinetic_energy": "S 59%, Cr 27%", "motion": "stretches Cr–S"}, {"frequency_cm-1": 283, "symmetry": "Au (∥ b)", "relative_intensity": 19, "raman_active": false, "kinetic_energy": "S 68%, Cr 30%", "motion": "stretches Cr–S"}, {"frequency_cm-1": 299, "symmetry": "Bu (⊥ b)", "relative_intensity": 14, "raman_active": false, "kinetic_energy": "Cr 45%, S 42%", "motion": "stretches Cr–S"}, {"frequency_cm-1": 305, "symmetry": "Bg", "relative_intensity": null, "raman_active": true, "kinetic_energy": "Cr 43%, S 29%, Al 19%", "motion": "stretches Cr–S"}, {"frequency_cm-1": 307, "symmetry": "Au (∥ b)", "relative_intensity": 40, "raman_active": false, "kinetic_energy": "S 66%, Al 24%", "motion": "stretches Cr–S and Al–S"}, {"frequency_cm-1": 316, "symmetry": "Ag", "relative_intensity": null, "raman_active": true, "kinetic_energy": "S 63%, Al 32%", "motion": "stretches Al–S"}, {"frequency_cm-1": 319, "symmetry": "Bg", "relative_intensity": null, "raman_active": true, "kinetic_energy": "S 82%", "motion": "stretches Cr–S"}, {"frequency_cm-1": 321, "symmetry": "Au (∥ b)", "relative_intensity": 20, "raman_active": false, "kinetic_energy": "S 84%"}, {"frequency_cm-1": 325, "symmetry": "Bu (⊥ b)", "relative_intensity": 100, "raman_active": false, "kinetic_energy": "S 52%, Al 32%", "motion": "stretches Al–S"}, {"frequency_cm-1": 325, "symmetry": "Bg", "relative_intensity": null, "raman_active": true, "kinetic_energy": "S 76%, Al 19%"}, {"frequency_cm-1": 335, "symmetry": "Ag", "relative_intensity": null, "raman_active": true, "kinetic_energy": "S 89%"}, {"frequency_cm-1": 337, "symmetry": "Bu (⊥ b)", "relative_intensity": 6, "raman_active": false, "kinetic_energy": "S 76%", "motion": "stretches Cr–S"}, {"frequency_cm-1": 345, "symmetry": "Au (∥ b)", "relative_intensity": 23, "raman_active": false, "kinetic_energy": "S 86%"}, {"frequency_cm-1": 345, "symmetry": "Bu (⊥ b)", "relative_intensity": 41, "raman_active": false, "kinetic_energy": "S 58%, Al 26%", "motion": "stretches Al–S and Cr–S"}, {"frequency_cm-1": 347, "symmetry": "Ag", "relative_intensity": null, "raman_active": true, "kinetic_energy": "S 83%"}, {"frequency_cm-1": 348, "symmetry": "Bg", "relative_intensity": null, "raman_active": true, "kinetic_energy": "S 79%", "motion": "stretches Al–S"}, {"frequency_cm-1": 349, "symmetry": "Bu (⊥ b)", "relative_intensity": 4, "raman_active": false, "kinetic_energy": "S 88%"}, {"frequency_cm-1": 351, "symmetry": "Ag", "relative_intensity": null, "raman_active": true, "kinetic_energy": "S 93%"}, {"frequency_cm-1": 365, "symmetry": "Bg", "relative_intensity": null, "raman_active": true, "kinetic_energy": "S 76%"}, {"frequency_cm-1": 370, "symmetry": "Au (∥ b)", "relative_intensity": 21, "raman_active": false, "kinetic_energy": "S 92%"}, {"frequency_cm-1": 381, "symmetry": "Au (∥ b)", "relative_intensity": 2, "raman_active": false, "kinetic_energy": "S 88%"}, {"frequency_cm-1": 381, "symmetry": "Ag", "relative_intensity": null, "raman_active": true, "kinetic_energy": "S 90%"}, {"frequency_cm-1": 385, "symmetry": "Bg", "relative_intensity": null, "raman_active": true, "kinetic_energy": "S 72%, Al 23%", "motion": "stretches Al–S"}, {"frequency_cm-1": 390, "symmetry": "Bu (⊥ b)", "relative_intensity": 25, "raman_active": false, "kinetic_energy": "S 71%, Al 24%", "motion": "stretches Al–S"}]}, "structure": {"cell": {"a": 12.05, "b": 11.002, "c": 6.384, "beta": 99.16}, "sites": [["In", "8f", 0.1826, 0.0991, 0.2923], ["Al", "4e", 0, 0.7507, 0.25], ["Cr", "4e", 0, 0.416, 0.25], ["S", "8f", 0.1041, 0.4158, 0.6128], ["S", "8f", 0.1145, 0.2775, 0.0875], ["S", "8f", 0.1266, 0.1018, 0.6431]], "relaxed_in": "r²SCAN", "starting_structure": "a calculated one from the Alexandria database"}, "ground_state": {"method": "r²SCAN", "program": "dft", "energy_above_hull_meV_per_atom": 62, "magnetic_order": "antiferromagnetic"}, "notes_on_the_results": {"notes": ["HSE06 gave no electronic permittivity. The response to a field didn't converge with the k-points of our usual mesh, and no finer one was run. So PBEsol stood in for HSE06, with a U of 2.8 eV on Cr. In our tests PBEsol+U's value was 8 to 34% above HSE06's in seven magnets, and 81% in one with a narrow gap, so it doesn't compare well with another crystal's in HSE06.", "The Born charges, as means over directions and each element's atoms, are 3.16 for In, 3.34 for Al, 2.30 for Cr and −1.99 for S. A line's dipole needn't follow from the mean Born charges, since their principal values run from 1.29 to 3.03 for Cr and from −3.05 to −0.88 for S.", "The remaining notes are on the crystal's structure and ground state.", "Without a U, the gap in r²SCAN of a compound with moments on an open d shell can be several times too narrow."]}, "run_times": {"this_property": ["r²SCAN finite-difference Γ-point phonons with their ground state (40 atoms, 20 k-points, spin-polarised): 17 min on 16 vCPUs (Intel Xeon).", "r²SCAN single point with Berry-phase polarisation, 31 runs (40 atoms, 45 k-points, spin-polarised): 19 s to 2.8 min each on 16 vCPUs (Intel Xeon), summing to 43 min.", "HSE06 single point (40 atoms, 6 k-points, spin-polarised): 46 s on 16 vCPUs (Intel Xeon).", "HSE06 DFPT permittivity and Born charges with their ground state (40 atoms, 6 k-points, spin-polarised): 86 min on 32 vCPUs (Intel Xeon).", "PBEsol+U single point, 2 runs (40 atoms, spin-polarised): 16 s (12 k-points) and 41 s (54 k-points) on 16 vCPUs (Intel Xeon).", "PBEsol+U single point with band energies, 3 runs (40 atoms, 54 k-points, spin-polarised): from 38 s (bands at 17 k-points) to 2.4 min (bands at 67 k-points) on 16 vCPUs (Intel Xeon), summing to 3.8 min.", "PBEsol+U DFPT permittivity and Born charges with their ground state (40 atoms, 45 k-points, further k-points of its own for the field's response, spin-polarised): 5.5 min on 16 vCPUs (Intel Xeon).", "Together these used 65 vCPU-hours."]}}